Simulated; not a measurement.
{"series": "A free film of a compound in the phase tetragonal (P4₂/nmc) with (101) faces, 6 layers of cations thick, at its crystal's own lattice, with 2 × (H2O taken up) on each face of the cell, doped with 1 × (2 Y for the host's cation and 1 O vacancy) in the cell", "what_changes": "the compound", "about": "These values are gathered from the members' own records, and the series may have further members that aren't given here. A pair of members is compared in the methods that have both. The methods disagree on it if two put it in opposite orders, each by more than any stated margin, and it's otherwise too close to tell if one is within that margin. Signs are counted likewise. A percentage is null where the mean size is within the margin. Agreement between methods doesn't show that they're right.", "quantities": [{"quantity": "the segregation energy from the middle to the top layer, in eV for each atom of the first-named dopant", "methods_and_checks": ["Single points, in VASP unless another code is named, on r²SCAN+rVV10 structures that the learned potential PET-MAD searched, at 0 K with static nuclei. One-shot HSE06 is HSE06's energy and levels on r²SCAN+rVV10's orbitals, without self-consistency. Each member is in the lowest form that was found to keep its phase and its dopants' depth, and their sites in those needn't be alike. r²SCAN+rVV10's segregation energies, against 4 estimated from annealed surfaces (Y in ZrO2 and Al2O3, Ca in MgO and Mg in Al2O3): 143% off on average (our mark is 50%), and 3 are too large in size; 4 of 4 have the right sign. This missed our marks. Their trends across dopants, and the solution energies, are unchecked. A search with twice the effort, from another seed, found a lower form, by over 0.05 eV a cell, in 3 of 35 of the dopants' depths that keep their phase. The largest gain was 1.05 eV a cell, or 70% of their mean solution energy."], "members": [{"member": "HfO2", "note": "The film leaves its phase with the dopants in the top layer, so no value here counts from that. The undoped film may have such a lower form too, whether or not its own record has found one, so this doesn't show that the dopants cause it."}, {"member": "ZrO2", "note": "Its record lists doubts.", "r²SCAN+rVV10": -0.66, "r²SCAN": -0.615, "PBEsol": -0.555, "LDA": -0.601, "one-shot HSE06": -0.575}, {"member": "Hf0.5Zr0.5O2", "r²SCAN+rVV10": -0.454, "r²SCAN": -0.403, "PBEsol": -0.28, "LDA": -0.25, "one-shot HSE06": -0.315}], "agreement": {"margin": 0.03, "all methods": {"on_each_member's_sign": {"agree": 2, "disagree": 0}, "on_each_pair's_order": {"agree": 1, "disagree": 0}}, "r²SCAN against r²SCAN+rVV10": {"on_each_member's_sign": {"agree": 2, "disagree": 0}, "on_each_pair's_order": {"agree": 1, "disagree": 0}, "mean_difference": 0.048, "mean_absolute_difference_as_percent_of_the_mean_size": 8.6, "mean_absolute_difference_in_changes_between_members_as_percent_of_their_mean_size": 2.9}, "PBEsol against r²SCAN+rVV10": {"on_each_member's_sign": {"agree": 2, "disagree": 0}, "on_each_pair's_order": {"agree": 1, "disagree": 0}, "mean_difference": 0.139, "mean_absolute_difference_as_percent_of_the_mean_size": 25.0, "mean_absolute_difference_in_changes_between_members_as_percent_of_their_mean_size": 33.5}, "LDA against r²SCAN+rVV10": {"on_each_member's_sign": {"agree": 2, "disagree": 0}, "on_each_pair's_order": {"agree": 1, "disagree": 0}, "mean_difference": 0.132, "mean_absolute_difference_as_percent_of_the_mean_size": 23.6, "mean_absolute_difference_in_changes_between_members_as_percent_of_their_mean_size": 70.4}, "one-shot HSE06 against r²SCAN+rVV10": {"on_each_member's_sign": {"agree": 2, "disagree": 0}, "on_each_pair's_order": {"agree": 1, "disagree": 0}, "mean_difference": 0.112, "mean_absolute_difference_as_percent_of_the_mean_size": 20.1, "mean_absolute_difference_in_changes_between_members_as_percent_of_their_mean_size": 26.2}}}, {"quantity": "the segregation energy from the middle to the second layer, in eV for each atom of the first-named dopant", "methods_and_checks": ["Single points, in VASP unless another code is named, on r²SCAN+rVV10 structures that the learned potential PET-MAD searched, at 0 K with static nuclei. One-shot HSE06 is HSE06's energy and levels on r²SCAN+rVV10's orbitals, without self-consistency. Each member is in the lowest form that was found to keep its phase and its dopants' depth, and their sites in those needn't be alike. r²SCAN+rVV10's segregation energies, against 4 estimated from annealed surfaces (Y in ZrO2 and Al2O3, Ca in MgO and Mg in Al2O3): 143% off on average (our mark is 50%), and 3 are too large in size; 4 of 4 have the right sign. This missed our marks. Their trends across dopants, and the solution energies, are unchecked. A search with twice the effort, from another seed, found a lower form, by over 0.05 eV a cell, in 3 of 35 of the dopants' depths that keep their phase. The largest gain was 1.05 eV a cell, or 70% of their mean solution energy."], "members": [{"member": "HfO2", "note": "The film leaves its phase with the dopants in the top layer, so no value here counts from that. The undoped film may have such a lower form too, whether or not its own record has found one, so this doesn't show that the dopants cause it.", "r²SCAN+rVV10": -0.001, "r²SCAN": 0.002, "PBEsol": 0.035, "LDA": 0.097, "one-shot HSE06": 0.01}, {"member": "ZrO2", "note": "Its record lists doubts.", "r²SCAN+rVV10": -0.269, "r²SCAN": -0.252, "PBEsol": -0.287, "LDA": -0.307, "one-shot HSE06": -0.263}, {"member": "Hf0.5Zr0.5O2", "r²SCAN+rVV10": -0.092, "r²SCAN": -0.089, "PBEsol": -0.067, "LDA": -0.048, "one-shot HSE06": -0.065}], "agreement": {"margin": 0.03, "all methods": {"on_each_member's_sign": {"agree": 2, "disagree": 0, "too_close_to_tell": 1}, "on_each_pair's_order": {"agree": 3, "disagree": 0}}, "r²SCAN against r²SCAN+rVV10": {"on_each_member's_sign": {"agree": 2, "disagree": 0, "too_close_to_tell": 1}, "on_each_pair's_order": {"agree": 3, "disagree": 0}, "mean_difference": 0.00767, "mean_absolute_difference_as_percent_of_the_mean_size": 6.4, "mean_absolute_difference_in_changes_between_members_as_percent_of_their_mean_size": 5.2}, "PBEsol against r²SCAN+rVV10": {"on_each_member's_sign": {"agree": 2, "disagree": 0, "too_close_to_tell": 1}, "on_each_pair's_order": {"agree": 3, "disagree": 0}, "mean_difference": 0.0143, "mean_absolute_difference_as_percent_of_the_mean_size": 21.8, "mean_absolute_difference_in_changes_between_members_as_percent_of_their_mean_size": 20.1}, "LDA against r²SCAN+rVV10": {"on_each_member's_sign": {"agree": 2, "disagree": 0, "too_close_to_tell": 1}, "on_each_pair's_order": {"agree": 3, "disagree": 0}, "mean_difference": 0.0347, "mean_absolute_difference_as_percent_of_the_mean_size": 49.7, "mean_absolute_difference_in_changes_between_members_as_percent_of_their_mean_size": 50.7}, "one-shot HSE06 against r²SCAN+rVV10": {"on_each_member's_sign": {"agree": 2, "disagree": 0, "too_close_to_tell": 1}, "on_each_pair's_order": {"agree": 3, "disagree": 0}, "mean_difference": 0.0147, "mean_absolute_difference_as_percent_of_the_mean_size": 12.2, "mean_absolute_difference_in_changes_between_members_as_percent_of_their_mean_size": 7.8}}}, {"quantity": "the segregation energy from the second to the top layer, in eV for each atom of the first-named dopant", "methods_and_checks": ["Single points, in VASP unless another code is named, on r²SCAN+rVV10 structures that the learned potential PET-MAD searched, at 0 K with static nuclei. One-shot HSE06 is HSE06's energy and levels on r²SCAN+rVV10's orbitals, without self-consistency. Each member is in the lowest form that was found to keep its phase and its dopants' depth, and their sites in those needn't be alike. r²SCAN+rVV10's segregation energies, against 4 estimated from annealed surfaces (Y in ZrO2 and Al2O3, Ca in MgO and Mg in Al2O3): 143% off on average (our mark is 50%), and 3 are too large in size; 4 of 4 have the right sign. This missed our marks. Their trends across dopants, and the solution energies, are unchecked. A search with twice the effort, from another seed, found a lower form, by over 0.05 eV a cell, in 3 of 35 of the dopants' depths that keep their phase. The largest gain was 1.05 eV a cell, or 70% of their mean solution energy."], "members": [{"member": "HfO2", "note": "The film leaves its phase with the dopants in the top layer, so no value here counts from that. The undoped film may have such a lower form too, whether or not its own record has found one, so this doesn't show that the dopants cause it."}, {"member": "ZrO2", "note": "Its record lists doubts.", "r²SCAN+rVV10": -0.391, "r²SCAN": -0.363, "PBEsol": -0.268, "LDA": -0.294, "one-shot HSE06": -0.311}, {"member": "Hf0.5Zr0.5O2", "r²SCAN+rVV10": -0.362, "r²SCAN": -0.315, "PBEsol": -0.213, "LDA": -0.203, "one-shot HSE06": -0.251}], "agreement": {"margin": 0.03, "all methods": {"on_each_member's_sign": {"agree": 2, "disagree": 0}, "on_each_pair's_order": {"agree": 0, "disagree": 0, "too_close_to_tell": 1}}, "r²SCAN against r²SCAN+rVV10": {"on_each_member's_sign": {"agree": 2, "disagree": 0}, "on_each_pair's_order": {"agree": 0, "disagree": 0, "too_close_to_tell": 1}, "mean_difference": 0.0375, "mean_absolute_difference_as_percent_of_the_mean_size": 10.0, "mean_absolute_difference_in_changes_between_members_as_percent_of_their_mean_size": null}, "PBEsol against r²SCAN+rVV10": {"on_each_member's_sign": {"agree": 2, "disagree": 0}, "on_each_pair's_order": {"agree": 0, "disagree": 0, "too_close_to_tell": 1}, "mean_difference": 0.136, "mean_absolute_difference_as_percent_of_the_mean_size": 36.1, "mean_absolute_difference_in_changes_between_members_as_percent_of_their_mean_size": null}, "LDA against r²SCAN+rVV10": {"on_each_member's_sign": {"agree": 2, "disagree": 0}, "on_each_pair's_order": {"agree": 0, "disagree": 0, "too_close_to_tell": 1}, "mean_difference": 0.128, "mean_absolute_difference_as_percent_of_the_mean_size": 34.0, "mean_absolute_difference_in_changes_between_members_as_percent_of_their_mean_size": null}, "one-shot HSE06 against r²SCAN+rVV10": {"on_each_member's_sign": {"agree": 2, "disagree": 0}, "on_each_pair's_order": {"agree": 0, "disagree": 0, "too_close_to_tell": 1}, "mean_difference": 0.0955, "mean_absolute_difference_as_percent_of_the_mean_size": 25.4, "mean_absolute_difference_in_changes_between_members_as_percent_of_their_mean_size": null}}}, {"quantity": "the solution energy in the middle, against the dopants' and the host's own compounds, in eV for each atom of the first-named dopant", "methods_and_checks": ["Single points, in VASP unless another code is named, on r²SCAN+rVV10 structures that the learned potential PET-MAD searched, at 0 K with static nuclei. One-shot HSE06 is HSE06's energy and levels on r²SCAN+rVV10's orbitals, without self-consistency. Each member is in the lowest form that was found to keep its phase and its dopants' depth, and their sites in those needn't be alike. r²SCAN+rVV10's segregation energies, against 4 estimated from annealed surfaces (Y in ZrO2 and Al2O3, Ca in MgO and Mg in Al2O3): 143% off on average (our mark is 50%), and 3 are too large in size; 4 of 4 have the right sign. This missed our marks. Their trends across dopants, and the solution energies, are unchecked. A search with twice the effort, from another seed, found a lower form, by over 0.05 eV a cell, in 3 of 35 of the dopants' depths that keep their phase. The largest gain was 1.05 eV a cell, or 70% of their mean solution energy."], "members": [{"member": "HfO2", "note": "The film leaves its phase with the dopants in the top layer, so no value here counts from that. The undoped film may have such a lower form too, whether or not its own record has found one, so this doesn't show that the dopants cause it.", "r²SCAN+rVV10": -0.381, "r²SCAN": -0.372, "PBEsol": -0.398, "LDA": -0.48, "one-shot HSE06": -0.376}, {"member": "ZrO2", "note": "Its record lists doubts.", "r²SCAN+rVV10": -0.006, "r²SCAN": 0.006, "PBEsol": -0.095, "LDA": -0.194, "one-shot HSE06": -0.056}, {"member": "Hf0.5Zr0.5O2", "r²SCAN+rVV10": -0.262, "r²SCAN": -0.265, "PBEsol": -0.297, "LDA": -0.369, "one-shot HSE06": -0.311}], "agreement": {"margin": 0.03, "all methods": {"on_each_member's_sign": {"agree": 2, "disagree": 0, "too_close_to_tell": 1}, "on_each_pair's_order": {"agree": 3, "disagree": 0}}, "r²SCAN against r²SCAN+rVV10": {"on_each_member's_sign": {"agree": 2, "disagree": 0, "too_close_to_tell": 1}, "on_each_pair's_order": {"agree": 3, "disagree": 0}, "mean_difference": 0.006, "mean_absolute_difference_as_percent_of_the_mean_size": 3.7, "mean_absolute_difference_in_changes_between_members_as_percent_of_their_mean_size": 4.0}, "PBEsol against r²SCAN+rVV10": {"on_each_member's_sign": {"agree": 2, "disagree": 0, "too_close_to_tell": 1}, "on_each_pair's_order": {"agree": 3, "disagree": 0}, "mean_difference": -0.047, "mean_absolute_difference_as_percent_of_the_mean_size": 21.7, "mean_absolute_difference_in_changes_between_members_as_percent_of_their_mean_size": 19.2}, "LDA against r²SCAN+rVV10": {"on_each_member's_sign": {"agree": 2, "disagree": 0, "too_close_to_tell": 1}, "on_each_pair's_order": {"agree": 3, "disagree": 0}, "mean_difference": -0.131, "mean_absolute_difference_as_percent_of_the_mean_size": 60.7, "mean_absolute_difference_in_changes_between_members_as_percent_of_their_mean_size": 23.7}, "one-shot HSE06 against r²SCAN+rVV10": {"on_each_member's_sign": {"agree": 2, "disagree": 0, "too_close_to_tell": 1}, "on_each_pair's_order": {"agree": 3, "disagree": 0}, "mean_difference": -0.0313, "mean_absolute_difference_as_percent_of_the_mean_size": 16.0, "mean_absolute_difference_in_changes_between_members_as_percent_of_their_mean_size": 14.7}}}, {"quantity": "the solution energy in the top layer, against the dopants' and the host's own compounds, in eV for each atom of the first-named dopant", "methods_and_checks": ["Single points, in VASP unless another code is named, on r²SCAN+rVV10 structures that the learned potential PET-MAD searched, at 0 K with static nuclei. One-shot HSE06 is HSE06's energy and levels on r²SCAN+rVV10's orbitals, without self-consistency. Each member is in the lowest form that was found to keep its phase and its dopants' depth, and their sites in those needn't be alike. r²SCAN+rVV10's segregation energies, against 4 estimated from annealed surfaces (Y in ZrO2 and Al2O3, Ca in MgO and Mg in Al2O3): 143% off on average (our mark is 50%), and 3 are too large in size; 4 of 4 have the right sign. This missed our marks. Their trends across dopants, and the solution energies, are unchecked. A search with twice the effort, from another seed, found a lower form, by over 0.05 eV a cell, in 3 of 35 of the dopants' depths that keep their phase. The largest gain was 1.05 eV a cell, or 70% of their mean solution energy."], "members": [{"member": "HfO2", "note": "The film leaves its phase with the dopants in the top layer, so no value here counts from that. The undoped film may have such a lower form too, whether or not its own record has found one, so this doesn't show that the dopants cause it."}, {"member": "ZrO2", "note": "Its record lists doubts.", "r²SCAN+rVV10": -0.667, "r²SCAN": -0.609, "PBEsol": -0.65, "LDA": -0.795, "one-shot HSE06": -0.631}, {"member": "Hf0.5Zr0.5O2", "r²SCAN+rVV10": -0.716, "r²SCAN": -0.668, "PBEsol": -0.577, "LDA": -0.619, "one-shot HSE06": -0.626}], "agreement": {"margin": 0.03, "all methods": {"on_each_member's_sign": {"agree": 2, "disagree": 0}, "on_each_pair's_order": {"agree": 0, "disagree": 1}}, "r²SCAN against r²SCAN+rVV10": {"on_each_member's_sign": {"agree": 2, "disagree": 0}, "on_each_pair's_order": {"agree": 1, "disagree": 0}, "mean_difference": 0.053, "mean_absolute_difference_as_percent_of_the_mean_size": 7.7, "mean_absolute_difference_in_changes_between_members_as_percent_of_their_mean_size": 20.4}, "PBEsol against r²SCAN+rVV10": {"on_each_member's_sign": {"agree": 2, "disagree": 0}, "on_each_pair's_order": {"agree": 0, "disagree": 1}, "mean_difference": 0.078, "mean_absolute_difference_as_percent_of_the_mean_size": 11.3, "mean_absolute_difference_in_changes_between_members_as_percent_of_their_mean_size": 249.0}, "LDA against r²SCAN+rVV10": {"on_each_member's_sign": {"agree": 2, "disagree": 0}, "on_each_pair's_order": {"agree": 0, "disagree": 1}, "mean_difference": -0.0155, "mean_absolute_difference_as_percent_of_the_mean_size": 16.3, "mean_absolute_difference_in_changes_between_members_as_percent_of_their_mean_size": 459.2}, "one-shot HSE06 against r²SCAN+rVV10": {"on_each_member's_sign": {"agree": 2, "disagree": 0}, "on_each_pair's_order": {"agree": 0, "disagree": 0, "too_close_to_tell": 1}, "mean_difference": 0.063, "mean_absolute_difference_as_percent_of_the_mean_size": 9.1, "mean_absolute_difference_in_changes_between_members_as_percent_of_their_mean_size": 110.2}}}, {"quantity": "the change in the top's vacuum level over the bottom's, with the dopants in the top layer, in eV", "methods_and_checks": ["Single points, in VASP unless another code is named, on r²SCAN+rVV10 structures that the learned potential PET-MAD searched, at 0 K with static nuclei. One-shot HSE06 is HSE06's energy and levels on r²SCAN+rVV10's orbitals, without self-consistency. Each member is in the lowest form that was found to keep its phase and its dopants' depth, and their sites in those needn't be alike. It hasn't been checked against measurements. A search with twice the effort, from another seed, found a lower form, by over 0.05 eV a cell, in 3 of 35 of the dopants' depths that keep their phase. The largest gain was 1.05 eV a cell, or 70% of their mean solution energy. With hydrogen on the faces, the levels depend on which of several nearly tied arrangements is lowest. In 33 of our first 94 watered films with several forms, those within 0.1 eV of each other differed by over 0.5 eV in the vacuum's step, and by up to 1.9 eV, or 30% of an ionisation energy. A doped film often has several nearly tied forms, and which is lowest can change the vacuum's step by 1 eV, or as much as its whole size."], "members": [{"member": "HfO2", "note": "The film leaves its phase with the dopants in the top layer, so no value here counts from that. The undoped film may have such a lower form too, whether or not its own record has found one, so this doesn't show that the dopants cause it."}, {"member": "ZrO2", "note": "Its record lists doubts.", "r²SCAN+rVV10": -1.2, "r²SCAN": -1.2, "PBEsol": -1.12, "LDA": -1.13}, {"member": "Hf0.5Zr0.5O2", "r²SCAN+rVV10": -1.63, "r²SCAN": -1.64, "PBEsol": -1.52, "LDA": -1.53}], "agreement": {"margin": 0.05, "all methods": {"on_each_member's_sign": {"agree": 2, "disagree": 0}, "on_each_pair's_order": {"agree": 1, "disagree": 0}}, "r²SCAN against r²SCAN+rVV10": {"on_each_member's_sign": {"agree": 2, "disagree": 0}, "on_each_pair's_order": {"agree": 1, "disagree": 0}, "mean_difference": -0.005, "mean_absolute_difference_as_percent_of_the_mean_size": 0.4, "mean_absolute_difference_in_changes_between_members_as_percent_of_their_mean_size": 2.3}, "PBEsol against r²SCAN+rVV10": {"on_each_member's_sign": {"agree": 2, "disagree": 0}, "on_each_pair's_order": {"agree": 1, "disagree": 0}, "mean_difference": 0.095, "mean_absolute_difference_as_percent_of_the_mean_size": 6.7, "mean_absolute_difference_in_changes_between_members_as_percent_of_their_mean_size": 7.0}, "LDA against r²SCAN+rVV10": {"on_each_member's_sign": {"agree": 2, "disagree": 0}, "on_each_pair's_order": {"agree": 1, "disagree": 0}, "mean_difference": 0.085, "mean_absolute_difference_as_percent_of_the_mean_size": 6.0, "mean_absolute_difference_in_changes_between_members_as_percent_of_their_mean_size": 7.0}}}]}